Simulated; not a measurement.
{"formula": "Al2SbAs", "space_group": "I-42d", "property": "point defect", "of": {"defect": "Sb vacancy"}, "method": {"name": "r²SCAN+rVV10 supercell at one k-point, searched from several starting structures in PBEsol, corrected for its size, and set against HSE06's band edges", "program": "VASP 6.6.1, with our DFT code for the band edges and the permittivity, and pydefect 0.10.1 for the correction", "known_error": "Seven anion vacancies' levels were 0.6 eV from measured ones on average; formation energies were 0.5 eV off for Schottky and Frenkel pairs, nearly all in halides, and a like calculation of neutral oxygen vacancies was 0.8 eV off."}, "notes": ["Charges from +3 to −3 were calculated, in a supercell of 48 atoms whose images lie 11.1 Å apart. There, at one mean-value k-point, away from Γ, VASP relaxed 20 defect structures with PBEsol, and then, with r²SCAN+rVV10, the best at each charge that the defect held. A relaxation stops, often at its first step in the second functional, once it is predicted to gain under 4 meV more in the first or 8 meV in the second, and that gain is counted. One that runs out of steps may have up to 50 meV left. The size correction (after Kumagai and Oba) uses a static permittivity of 11.0 to 11.1 by axis.", "The remaining notes are on the crystal's structure and ground state.", "The gap in r²SCAN+rVV10 is typically 20 to 30% too narrow, by our tests.", "With spin–orbit coupling a gap in r²SCAN+rVV10 is usually too narrow, so it needn't be nearer the real one than the gap without."], "caution": "Some of these results are doubtful; see the notes after them.", "structure": {"cell": {"a": 5.914, "c": 11.784}, "sites": [["Al", "8d", 0.2763, 0.25, 0.125], ["Sb", "4a", 0, 0, 0], ["As", "4b", 0, 0, 0.5]], "relaxed_in": "r²SCAN+rVV10", "starting_structure": "a calculated one from the Alexandria database"}, "values": {"host_band_gap_eV": 1.83, "stable_charges": [3, 1, -1, -2], "further_charges_may_be_stable": true, "transition_levels": [{"charges": "+3/+1", "above_valence_band_eV": 0.08, "below_conduction_band_eV": 1.75}, {"charges": "+1/-1", "above_valence_band_eV": 0.94, "below_conduction_band_eV": 0.89}, {"charges": "-1/-2", "above_valence_band_eV": 1.72, "below_conduction_band_eV": 0.11}], "formation_energy_with_fermi_level_at_valence_band_top_eV": {"+3": 2.33, "+2": 2.44, "+1": 2.49, "0": 3.47, "-1": 4.38, "-2": 6.1, "-3": 8.0}, "formation_energy_with_fermi_level_in_mid_gap_eV": 3.41, "growth_for_these_energies": {"favours_the_defect": "most", "chemical_potentials_from_elements_at_0_K_eV": {"Sb": -0.47}, "in_equilibrium_with": ["the phases into which the crystal would decompose, in its place", "elemental Al", "solid AlAs from the Materials Project"]}, "opposite_growth": {"chemical_potentials_from_elements_at_0_K_eV": {"Sb": 0.0}, "in_equilibrium_with": ["the phases into which the crystal would decompose, in its place", "elemental Sb"], "adds_to_formation_energy_eV": 0.48}, "unpaired_electrons": {"+3": 0, "+1": 0, "-1": 0, "-2": 1}, "capture_of_a_carrier": {"charge_before": 0, "captures": "electron", "zero_phonon_line_eV": 0.92, "relaxation_energy_eV": 0.47, "mean_phonon_energy_meV": 21, "huang_rhys_factor": 22.8, "classical_barrier_to_nonradiative_capture_eV": 0.11, "emission_peak_if_radiative_eV": 0.45, "emission_width_at_300_K_eV": 0.38}}, "ground_state": {"method": "r²SCAN+rVV10", "program": "our DFT code", "energy_above_hull_meV_per_atom": 18, "magnetic_order": "none"}, "notes_on_the_results": {"notes": ["Aligned by the mean electrostatic potential, HSE06's valence-band top lies 0.22 eV below r²SCAN+rVV10's, and its conduction-band bottom 0.11 eV above r²SCAN+rVV10's, whose gap is 1.50 eV with the supercell's settings. These values leave out spin–orbit coupling, which narrows the ground state's gap by 0.14 eV. Unless it is said below, a deep level stays put while those edges move, so its depth changes by that edge's shift.", "The level (+3/+1) takes more than one electron at once, but there the charge +2 lies 0.03 eV higher, so near that a negative U isn't shown. The level (+1/−1) takes more than one electron at once, but there the charge 0 lies 0.03 eV higher, so near that a negative U isn't shown.", "At a charge of +3, its 4 nearest Al (at first 2.65 Å away) move about 0.5 Å outwards. At a charge of +1, its 4 nearest Al (at first 2.65 Å away) move by up to 0.4 Å outwards and 0.6 Å inwards. At a charge of −1, its 4 nearest Al (at first 2.65 Å away) move about 0.45 Å inwards. At a charge of −2, with one unpaired electron and 50% of the atoms' spin on two Al and two As, its 4 nearest Al (at first 2.65 Å away) move by 0.5 to 0.8 Å inwards.", "These energies put the crystal 18 meV per atom above its competing phases of other formulas, which is within the functional's error, so it is taken as level with them, which narrows the chemical potentials' range or fixes them.", "At a charge of 0 the defect can capture an electron from the conduction-band bottom, which frees 0.92 eV. The atoms then move, by 3.7 amu^½ Å in mass-weighted distance, and give 0.47 eV to phonons, so the emission peaks at 0.45 eV. Of that relaxation, 0.04 eV is the correction for the cell's size, mostly for the ions' polarisation beyond it. The motion and its forces are only those within the cell. By the forces that set off that motion, the phonons' mean energy is 21 meV, and so the Huang–Rhys factor is 23. That makes the band 0.23 eV wide at half its height in the cold, and 0.38 eV at 300 K. The two states' parabolas cross 0.11 eV up, which is the classical barrier to capture without light. Any error in HSE06's gap passes into these energies. This capture is at the level (0/−1), 0.91 eV above the valence-band top and 0.92 eV below the conduction-band bottom. That isn't among the levels above, since the state at a charge of 0 misses being stable by 0.03 eV where it comes nearest. In that state, with one unpaired electron and 36% of the atoms' spin on two Al, its 4 nearest Al (at first 2.65 Å away) move about 0.35 Å inwards. Stiff modes rule the phonons' mean energy, so the Huang–Rhys factor is a lower bound. In our tests in GaN, this method's emission peaks were 0.15 to 0.9 eV too low.", "That near the valence-band top, and at so high a charge, (+3/+1) may not lie in the gap at all, given the error of the correction for the cell's size. That near the conduction-band bottom, and at so high a charge, (−1/−2) may not lie in the gap at all, given the error of the correction for the cell's size.", "With the Fermi level at the conduction-band bottom, As on Sb's site and a distant vacancy of As together cost 0.6 eV less, so there this vacancy may turn into such a pair.", "The size correction reaches 2.1 eV, so the energy at a charge of −3 is less sure. The level (+3/+1) lies inside r²SCAN's own valence band, and would leave the gap if it moved with that edge to HSE06's."]}, "run_times": {"this_property": ["Our DFT code, r²SCAN single point, 2 runs (8 atoms): 6 s (75 k-points) and 6 s (200 k-points) on 4 vCPUs.", "Our DFT code, r²SCAN single point with band energies, 3 runs (8 atoms): from 7 s (75 k-points, bands at 49 k-points) to 8 s (5×5×5 k-mesh, bands at 4 k-points) on 4 vCPUs, summing to 22 s.", "Our DFT code, HSE06 single point with band energies (8 atoms, 75 k-points, bands at 2 k-points): 37 s on 16 vCPUs (AMD EPYC).", "Our DFT code, r²SCAN DFPT Γ-point phonons, permittivity and Born charges with their ground state (8 atoms, 75 k-points, 7×7×7 k-mesh for the density and further k-points of its own for the field's response): 34 s on 16 vCPUs (AMD EPYC).", "pydefect, finite-size charge corrections, 25 runs: 2 to 4 s each on 4 vCPUs, summing to 62 s.", "Its runs, timed or not, include those on the perfect crystal, and any on an element, but not those behind its hull of competing phases."]}}